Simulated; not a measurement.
{"formula": "Cu3Ga2", "space_group": "C2/m", "property": "relaxed structure and formation energy", "method": {"name": "r²SCAN", "program": "dft", "known_error": "On alloys and other crystals with few anions or none in our tests, it missed measured formation enthalpies by 0.05 eV per atom and volumes by 1.5% on average. Its competing phases and elements may have used any of our builds. Put on one zero, their energies agreed within 0.13 meV per atom in nine of ten, but about one magnetic run in fifty ended in another state."}, "notes": ["A learned potential took the relaxation's first steps, and DFT finished it. No distortion of lower symmetry was looked for, except any that an order of spins or orbitals brings, so the crystal may be unstable against one.", "The hull is built from a list of measured and predicted phases of these elements, in the same method. Most of those were relaxed by a learned potential and then loosely by DFT, which in a few left the potential's cell as it was.", "In our tests the cohesive energies of 22 transition metals missed by 0.4 eV per atom on average, and a compound carries its elements' errors in proportion.", "The states at the Fermi level are averaged over about 0.1 eV.", "A label such as Cu1 counts that element's sites, in the structure's order.", "The formation energy is relative to fcc Cu and α-Ga.", "Our list of phases has no other structure of this formula, so none was compared."], "values": {"formation_energy_eV_per_atom": -0.05, "energy_above_hull_meV_per_atom": 70, "cohesive_energy_eV_per_atom": 3.52, "band_gap_eV": 0.0, "states_at_fermi_level_per_eV_per_atom": 0.26, "unenhanced_sommerfeld_coefficient_mJ_per_K2_per_mol_of_atoms": 0.62, "density_g_per_cm3": 8.56, "volume_Å3_per_atom": 12.8, "magnetic_order": "none", "dimensions_of_bonding": 3, "is_polar": false, "nearest_neighbours_Å": {"Cu–Ga": 2.53}, "neighbours": {"Cu1": "6 Ga (4 at 2.58 and 2 at 2.66 Å) and 6 Cu (4 at 2.62 and 2 at 2.72 Å) [cuboctahedron]", "Cu2": "6 Ga at 2.53 to 2.69 Å and 6 Cu (1 at 2.61, 4 at 2.62 and 1 at 2.72 Å) [cuboctahedron]", "Ga": "9 Cu at 2.53 to 2.69 Å and 3 Ga (1 at 2.67 and 2 at 2.71 Å) [cuboctahedron]"}, "lowest_mixture_of_other_formulas": [{"formula": "Cu10Ga7", "space_group": "C2/m", "share_of_atoms": 0.887, "formation_energy_eV_per_atom": -0.121, "structure_is_by_analogy": true}, {"formula": "Cu9Ga4", "space_group": "P-43m", "share_of_atoms": 0.113, "formation_energy_eV_per_atom": -0.118, "structure_is_from": "the Materials Project"}], "energy_above_that_mixture_meV_per_atom": 70}, "structure": {"cell": {"a": 8.191, "b": 3.655, "c": 5.913, "beta": 133.68}, "sites": [["Cu", "2a", 0, 0, 0], ["Cu", "4i", 0.4027, 0, 0.6047], ["Ga", "4i", 0.203, 0, 0.7922]], "relaxed_in": "r²SCAN", "before_relaxation": {"source": "a calculated one from the Alexandria database", "space_group": "C2/m", "cell": {"a": 8.31, "b": 3.708, "c": 5.962, "beta": 133.07}, "sites": [["Cu", "2a", 0, 0, 0], ["Cu", "4i", 0.4024, 0, 0.6044], ["Ga", "4i", 0.2024, 0, 0.791]]}}, "notes_on_the_results": {"notes": ["The relaxed crystal is itself among the listed phases, one from Alexandria.", "No lower state came from starting with parallel spins."]}, "run_times": {"relaxation_and_ground_state": ["The learned potential PET-MAD, first guess at the structure, which DFT may not use (5 atoms): 10 s on 4 vCPUs (Intel Xeon).", "r²SCAN single point, 5 runs (5 atoms): from 5 s (500 k-points, light settings) to 13 s (500 k-points, spin-polarised, light settings) on 4 vCPUs, summing to 48 s.", "r²SCAN relaxation (5 atoms, 640 k-points, 9 steps): 32 s on 4 vCPUs (Intel Xeon 6975P-C).", "r²SCAN relaxation (5 atoms, 1,296 k-points, 6 steps): 10 s on 16 vCPUs (AMD EPYC).", "r²SCAN single point with band energies (5 atoms, 768 k-points, bands at 814 k-points): 28 s on 4 vCPUs (Intel Xeon Platinum 8488C).", "Together these used 11 vCPU-minutes."]}}